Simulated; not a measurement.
{"series": "The Hg–K system: Hall coefficients", "what_changes": "the structure, and the share of K where the formulas differ", "about": "These values are gathered from the members' own records, and the series may have further members that aren't given here. A pair of members is compared in the methods that have both. The methods disagree on it if two put it in opposite orders, each by more than any stated margin, and it's otherwise too close to tell if one is within that margin. Signs are counted likewise. A percentage is null where the mean size is within the margin. Agreement between methods doesn't show that they're right.", "quantities": [{"quantity": "the mean weak-field Hall coefficient at 295 K, for equal mean free paths, in 1e-10 m³/C", "methods_and_checks": ["Plane-wave PAW DFT, on perfect crystals at zero pressure, some of which may really be disordered, or stable only at another pressure or temperature. The main method is r²SCAN. Every method takes the main one's 0 K lattice. The transport is semiclassical, and the scattering isn't calculated: all states are assumed to have equal paths. The mean is a third of the Hall tensor's trace, and is negative for electrons. Our Hall coefficients missed their lab check, which was fixed beforehand for equal paths. In 15 nonmagnetic compounds at room temperature, two of them silicides and none an aluminide, the main method's differed from the measured ones by a median 59%, with one sign wrong, and 5 of 14 elements' signs were wrong too. For equal times the compounds' differed by 57%, with no sign wrong. With the phonons' own scattering they differed by 39%, with no sign wrong, in the 14 that gave a value. Most of the measurements are of films or were read off figures, and three doubtful ones were left out. Other studies of three of our worst misses, which we looked for only afterwards, differ from those used by up to tenfold and lie nearer to ours, so these figures may overstate our errors up to twofold."], "members": [{"member": "K3Hg11 (Immm)", "note": "The mean Hall coefficient's sign depends on the scattering: r²SCAN's for equal paths is the opposite of that for equal times, and so may be wrong. In r²SCAN its bands' parts of the mean Hall coefficient for equal paths nearly cancel, so unequal scattering could change even its sign.", "r²SCAN": 1.21, "PBEsol": 0.334, "LAK": -1.6, "HSE06": -0.369, "r²SCAN with spin–orbit coupling": 1.24}, {"member": "K2Hg7 (P-3m1)", "note": "In r²SCAN its bands' parts of the mean Hall coefficient for equal paths nearly cancel, so unequal scattering could change even its sign.", "r²SCAN": -0.624, "PBEsol": -0.164, "LAK": -1.11, "HSE06": -0.062, "r²SCAN with spin–orbit coupling": -0.443}, {"member": "KHg2 (Imma)", "note": "In HSE06 the program warned of a possible lower state, with a gap or unpaired spins, though true metals can get that warning too. None was searched for.", "r²SCAN": -2.71, "PBEsol": -2.43, "LAK": -3.57, "HSE06": -2.12, "r²SCAN with spin–orbit coupling": -2.68}, {"member": "KHg (P-1)", "note": "For a field along at least one axis, the Hall coefficient's sign depends on the scattering. In r²SCAN its bands' parts of the mean Hall coefficient for equal paths nearly cancel, so unequal scattering could change even its sign. In r²SCAN its ρλ differs 2.2-fold between directions, so a polycrystal's Hall coefficient can lie far from this mean.", "r²SCAN": -2.71, "PBEsol": -2.95, "LAK": -2.67, "HSE06": -3.31, "r²SCAN with spin–orbit coupling": 1.98}], "agreement": {"margin": 0.05, "all methods": {"on_each_member's_sign": {"agree": 2, "disagree": 2}, "on_each_pair's_order": {"agree": 2, "disagree": 4}}, "PBEsol against r²SCAN": {"on_each_member's_sign": {"agree": 4, "disagree": 0}, "on_each_pair's_order": {"agree": 5, "disagree": 0, "too_close_to_tell": 1}, "mean_difference": -0.094, "mean_absolute_difference_as_percent_of_the_mean_size": 25.6, "mean_absolute_difference_in_changes_between_members_as_percent_of_their_mean_size": 32.7}, "LAK against r²SCAN": {"on_each_member's_sign": {"agree": 3, "disagree": 1}, "on_each_pair's_order": {"agree": 4, "disagree": 1, "too_close_to_tell": 1}, "mean_difference": -1.03, "mean_absolute_difference_as_percent_of_the_mean_size": 57.8, "mean_absolute_difference_in_changes_between_members_as_percent_of_their_mean_size": 64.5}, "HSE06 against r²SCAN": {"on_each_member's_sign": {"agree": 3, "disagree": 1}, "on_each_pair's_order": {"agree": 4, "disagree": 1, "too_close_to_tell": 1}, "mean_difference": -0.257, "mean_absolute_difference_as_percent_of_the_mean_size": 45.9, "mean_absolute_difference_in_changes_between_members_as_percent_of_their_mean_size": 55.4}, "r²SCAN with spin–orbit coupling against r²SCAN": {"on_each_member's_sign": {"agree": 3, "disagree": 1}, "on_each_pair's_order": {"agree": 3, "disagree": 2, "too_close_to_tell": 1}, "mean_difference": 1.23, "mean_absolute_difference_as_percent_of_the_mean_size": 68.0, "mean_absolute_difference_in_changes_between_members_as_percent_of_their_mean_size": 102.1}}}, {"quantity": "the mean weak-field Hall coefficient at 295 K, for equal relaxation times, in 1e-10 m³/C", "methods_and_checks": ["Plane-wave PAW DFT, on perfect crystals at zero pressure, some of which may really be disordered, or stable only at another pressure or temperature. The main method is r²SCAN. Every method takes the main one's 0 K lattice. The transport is semiclassical, and the scattering isn't calculated: all states are assumed to have equal times. The mean is a third of the Hall tensor's trace, and is negative for electrons. Our Hall coefficients missed their lab check, which was fixed beforehand for equal paths. In 15 nonmagnetic compounds at room temperature, two of them silicides and none an aluminide, the main method's differed from the measured ones by a median 59%, with one sign wrong, and 5 of 14 elements' signs were wrong too. For equal times the compounds' differed by 57%, with no sign wrong. With the phonons' own scattering they differed by 39%, with no sign wrong, in the 14 that gave a value. Most of the measurements are of films or were read off figures, and three doubtful ones were left out. Other studies of three of our worst misses, which we looked for only afterwards, differ from those used by up to tenfold and lie nearer to ours, so these figures may overstate our errors up to twofold."], "members": [{"member": "K3Hg11 (Immm)", "note": "The mean Hall coefficient's sign depends on the scattering: r²SCAN's for equal paths is the opposite of that for equal times, and so may be wrong. In r²SCAN its bands' parts of the mean Hall coefficient for equal paths nearly cancel, so unequal scattering could change even its sign.", "r²SCAN": -2.76, "PBEsol": -2.27, "LAK": -7.84, "HSE06": -1.34, "r²SCAN with spin–orbit coupling": -1.72}, {"member": "K2Hg7 (P-3m1)", "note": "In r²SCAN its bands' parts of the mean Hall coefficient for equal paths nearly cancel, so unequal scattering could change even its sign.", "r²SCAN": 0.015, "PBEsol": 0.54, "LAK": -0.467, "HSE06": 0.649, "r²SCAN with spin–orbit coupling": 0.637}, {"member": "KHg2 (Imma)", "note": "In HSE06 the program warned of a possible lower state, with a gap or unpaired spins, though true metals can get that warning too. None was searched for.", "r²SCAN": -2.85, "PBEsol": -2.54, "LAK": -3.85, "HSE06": -2.0, "r²SCAN with spin–orbit coupling": -2.79}, {"member": "KHg (P-1)", "note": "For a field along at least one axis, the Hall coefficient's sign depends on the scattering. In r²SCAN its bands' parts of the mean Hall coefficient for equal paths nearly cancel, so unequal scattering could change even its sign. In r²SCAN its ρλ differs 2.2-fold between directions, so a polycrystal's Hall coefficient can lie far from this mean.", "r²SCAN": -9.63, "PBEsol": -9.85, "LAK": -9.29, "HSE06": -10.1, "r²SCAN with spin–orbit coupling": -14.0}], "agreement": {"margin": 0.05, "all methods": {"on_each_member's_sign": {"agree": 3, "disagree": 1}, "on_each_pair's_order": {"agree": 5, "disagree": 1}}, "PBEsol against r²SCAN": {"on_each_member's_sign": {"agree": 3, "disagree": 0, "too_close_to_tell": 1}, "on_each_pair's_order": {"agree": 6, "disagree": 0}, "mean_difference": 0.276, "mean_absolute_difference_as_percent_of_the_mean_size": 10.1, "mean_absolute_difference_in_changes_between_members_as_percent_of_their_mean_size": 8.3}, "LAK against r²SCAN": {"on_each_member's_sign": {"agree": 3, "disagree": 0, "too_close_to_tell": 1}, "on_each_pair's_order": {"agree": 5, "disagree": 1}, "mean_difference": -1.56, "mean_absolute_difference_as_percent_of_the_mean_size": 45.2, "mean_absolute_difference_in_changes_between_members_as_percent_of_their_mean_size": 57.8}, "HSE06 against r²SCAN": {"on_each_member's_sign": {"agree": 3, "disagree": 0, "too_close_to_tell": 1}, "on_each_pair's_order": {"agree": 6, "disagree": 0}, "mean_difference": 0.609, "mean_absolute_difference_as_percent_of_the_mean_size": 22.1, "mean_absolute_difference_in_changes_between_members_as_percent_of_their_mean_size": 20.3}, "r²SCAN with spin–orbit coupling against r²SCAN": {"on_each_member's_sign": {"agree": 3, "disagree": 0, "too_close_to_tell": 1}, "on_each_pair's_order": {"agree": 6, "disagree": 0}, "mean_difference": -0.662, "mean_absolute_difference_as_percent_of_the_mean_size": 39.9, "mean_absolute_difference_in_changes_between_members_as_percent_of_their_mean_size": 57.9}}}, {"quantity": "the transverse magnetoresistance at 295 K, in 10 T and for a path of 10 nm, in %", "methods_and_checks": ["Plane-wave PAW DFT, on perfect crystals at zero pressure, some of which may really be disordered, or stable only at another pressure or temperature. The main method is r²SCAN. Every method takes the main one's 0 K lattice. The transport is semiclassical, and the scattering isn't calculated: all states are assumed to have equal paths. It's a mean over three axes at right angles, and has no lab check."], "members": [{"member": "K3Hg11 (Immm)", "r²SCAN": 7.2, "PBEsol": 7.3, "LAK": 6.6, "HSE06": 7.4, "r²SCAN with spin–orbit coupling": 6.3}, {"member": "K2Hg7 (P-3m1)", "r²SCAN": 3.0, "PBEsol": 3.1, "LAK": 2.8, "HSE06": 3.1, "r²SCAN with spin–orbit coupling": 2.7}, {"member": "KHg2 (Imma)", "note": "In HSE06 the program warned of a possible lower state, with a gap or unpaired spins, though true metals can get that warning too. None was searched for.", "r²SCAN": 1.8, "PBEsol": 1.9, "LAK": 1.8, "HSE06": 1.9, "r²SCAN with spin–orbit coupling": 1.5}, {"member": "KHg (P-1)", "r²SCAN": 3.2, "PBEsol": 3.3, "LAK": 3.3, "HSE06": 3.3, "r²SCAN with spin–orbit coupling": 1.7}], "agreement": {"margin": 0.01, "all methods": {"on_each_member's_sign": {"agree": 4, "disagree": 0}, "on_each_pair's_order": {"agree": 5, "disagree": 1}}, "PBEsol against r²SCAN": {"on_each_member's_sign": {"agree": 4, "disagree": 0}, "on_each_pair's_order": {"agree": 6, "disagree": 0}, "mean_difference": 0.1, "mean_absolute_difference_as_percent_of_the_mean_size": 2.6, "mean_absolute_difference_in_changes_between_members_as_percent_of_their_mean_size": 0.0}, "LAK against r²SCAN": {"on_each_member's_sign": {"agree": 4, "disagree": 0}, "on_each_pair's_order": {"agree": 6, "disagree": 0}, "mean_difference": -0.175, "mean_absolute_difference_as_percent_of_the_mean_size": 5.9, "mean_absolute_difference_in_changes_between_members_as_percent_of_their_mean_size": 14.0}, "HSE06 against r²SCAN": {"on_each_member's_sign": {"agree": 4, "disagree": 0}, "on_each_pair's_order": {"agree": 6, "disagree": 0}, "mean_difference": 0.125, "mean_absolute_difference_as_percent_of_the_mean_size": 3.3, "mean_absolute_difference_in_changes_between_members_as_percent_of_their_mean_size": 1.8}, "r²SCAN with spin–orbit coupling against r²SCAN": {"on_each_member's_sign": {"agree": 4, "disagree": 0}, "on_each_pair's_order": {"agree": 5, "disagree": 1}, "mean_difference": -0.75, "mean_absolute_difference_as_percent_of_the_mean_size": 19.7, "mean_absolute_difference_in_changes_between_members_as_percent_of_their_mean_size": 25.6}}}]}